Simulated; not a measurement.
{"series": "Knocking Si, kicked with any ligands of its own, off bare Si(100), with buckled dimers (p(2×2)), along the normal, after a modification (4 in the cell, or 3.4 per nm²)", "what_changes": "the modifier, and with it the site", "about": "These values are gathered from the members' own records, and the series may have further members that aren't given here. A pair of members is compared in the methods that have both. The methods disagree on it if two put it in opposite orders, each by more than any stated margin, and it's otherwise too close to tell if one is within that margin. Signs are counted likewise. A percentage is null where the mean size is within the margin. Agreement between methods doesn't show that they're right.", "quantities": [{"quantity": "the least kick that takes it off, in eV", "methods_and_checks": ["Molecular dynamics in r²SCAN in VASP, on few k-points, with each threshold found to within 3%. Where surfaces are compared, each has one site, chosen for its few bonds to the host, and beside a foreign atom if any is. It needn't be the easiest site. A group's atoms all get the same velocity, and the threshold for a recoil of just one of them could be quite different. A sample was searched again in other functionals. Three thresholds in r²SCAN were checked against electron-beam damage. A threshold's largest part is the energy to free an atom, which was checked by 24 elements' cohesive energies, without zero-point or spin–orbit terms. In r²SCAN those are a mean of 0.36 eV (6%) off, and the differences between elements 0.51 eV (25%), of which 94% have the right sign. The three thresholds meet the marks that were set beforehand, but those differences miss theirs, of 20%, so a comparison between elemental solids is rough."], "members": [{"member": "added Br: SiBr from atom 65, with 3 bonds to Si", "note": "A weaker kick tears the group apart, so this doesn't show how strongly its leading atom is held. Its own record lists doubts.", "r²SCAN": 16.8}, {"member": "added Cl: SiCl from atom 65, with 3 bonds to Si", "r²SCAN": 8.92}, {"member": "added F: SiF from atom 49, with 3 bonds to Si", "note": "After a weaker kick it comes back while moving fast sideways, and might then bounce off.", "r²SCAN": 8.33, "PBEsol": 8.15, "RPBE": 7.47}, {"member": "added H: SiH from atom 65, with 3 bonds to Si", "note": "After a weaker kick it comes back while moving fast sideways, and might then bounce off.", "r²SCAN": 9.47}, {"member": "added HBr: SiBr from atom 64, with 3 bonds to Si", "note": "A weaker kick tears the group apart, so this doesn't show how strongly its leading atom is held. Its own record lists doubts.", "r²SCAN": 18.5}, {"member": "added HCl: SiCl from atom 64, with 3 bonds to Si", "r²SCAN": 9.72}, {"member": "added HF: SiF from atom 65, with 3 bonds to Si", "note": "After a weaker kick it comes back while moving fast sideways, and might then bounce off.", "r²SCAN": 8.44}]}, {"quantity": "the frozen removal energy, in eV", "methods_and_checks": ["In VASP, on few k-points. The energy to take the kicked atoms far away with every atom frozen, theirs and the slab's, as single points on the r²SCAN structure. The slab and the free atoms are each neutral, and each the lowest that a few starting spins led to. The other methods start from r²SCAN's electronic states, and only rVV10 has long-range dispersion. Nothing relaxes, so it's more than a desorption energy. It can't be measured."], "members": [{"member": "added Br: SiBr from atom 65, with 3 bonds to Si", "note": "Its own record lists doubts.", "r²SCAN": 6.13, "r²SCAN+rVV10": 6.38, "PBEsol": 6.0, "RPBE": 5.23, "HSE06": 6.2}, {"member": "added Cl: SiCl from atom 65, with 3 bonds to Si", "r²SCAN": 6.05, "r²SCAN+rVV10": 6.28, "PBEsol": 5.92, "RPBE": 5.18, "HSE06": 6.13}, {"member": "added F: SiF from atom 49, with 3 bonds to Si", "r²SCAN": 6.23, "r²SCAN+rVV10": 6.4, "PBEsol": 6.14, "RPBE": 5.45, "HSE06": 6.28}, {"member": "added H: SiH from atom 65, with 3 bonds to Si", "r²SCAN": 6.95, "r²SCAN+rVV10": 7.1, "PBEsol": 6.98, "RPBE": 6.24, "HSE06": 7.05}, {"member": "added HBr: SiBr from atom 64, with 3 bonds to Si", "note": "Its own record lists doubts.", "r²SCAN": 6.4, "r²SCAN+rVV10": 6.66, "PBEsol": 6.41, "RPBE": 5.64, "HSE06": 6.47}, {"member": "added HCl: SiCl from atom 64, with 3 bonds to Si", "r²SCAN": 6.29, "r²SCAN+rVV10": 6.53, "PBEsol": 6.25, "RPBE": 5.49, "HSE06": 6.34}, {"member": "added HF: SiF from atom 65, with 3 bonds to Si", "r²SCAN": 6.39, "r²SCAN+rVV10": 6.57, "PBEsol": 6.39, "RPBE": 5.68, "HSE06": 6.46}], "agreement": {"margin": 0.1, "all methods": {"on_each_member's_sign": {"agree": 7, "disagree": 0}, "on_each_pair's_order": {"agree": 16, "disagree": 0, "too_close_to_tell": 5}}, "r²SCAN+rVV10 against r²SCAN": {"on_each_member's_sign": {"agree": 7, "disagree": 0}, "on_each_pair's_order": {"agree": 16, "disagree": 0, "too_close_to_tell": 5}, "mean_difference": 0.211, "mean_absolute_difference_as_percent_of_the_mean_size": 3.3, "mean_absolute_difference_in_changes_between_members_as_percent_of_their_mean_size": 16.2}, "PBEsol against r²SCAN": {"on_each_member's_sign": {"agree": 7, "disagree": 0}, "on_each_pair's_order": {"agree": 16, "disagree": 0, "too_close_to_tell": 5}, "mean_difference": -0.05, "mean_absolute_difference_as_percent_of_the_mean_size": 1.0, "mean_absolute_difference_in_changes_between_members_as_percent_of_their_mean_size": 25.0}, "RPBE against r²SCAN": {"on_each_member's_sign": {"agree": 7, "disagree": 0}, "on_each_pair's_order": {"agree": 16, "disagree": 0, "too_close_to_tell": 5}, "mean_difference": -0.79, "mean_absolute_difference_as_percent_of_the_mean_size": 12.4, "mean_absolute_difference_in_changes_between_members_as_percent_of_their_mean_size": 27.4}, "HSE06 against r²SCAN": {"on_each_member's_sign": {"agree": 7, "disagree": 0}, "on_each_pair's_order": {"agree": 16, "disagree": 0, "too_close_to_tell": 5}, "mean_difference": 0.07, "mean_absolute_difference_as_percent_of_the_mean_size": 1.1, "mean_absolute_difference_in_changes_between_members_as_percent_of_their_mean_size": 6.2}}}]}